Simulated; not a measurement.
{"formula": "Mg3In2", "space_group": "R-3m", "property": "electric field gradients and quadrupole couplings", "method": {"name": "r²SCAN", "program": "dft", "known_error": "In our tests on 74 crystals, 83 quadrupole couplings of various elements lay typically 10% from the measured ones, and within 25% four times in five, though small ones can be far off."}, "notes": ["The gradients are for atoms at rest. Vzz is the tensor's principal value of largest size. A coupling is the size of eQVzz/h, for the isotope's tabulated quadrupole moment Q (Stone, IAEA, INDC(NDS)-0833, 2021). A site's number counts its element's sites in the structure's order.", "Spin–orbit coupling is left out, which can move the gradients at and beside In. In our tests it moved some heavy elements' by next to nothing, and Bi's in Bi₂Se₃ by over half."], "caution": "Some of these results are doubtful; see the notes after them.", "structure": {"cell": {"a": 3.314, "c": 36.687}, "sites": [["Mg", "3a", 0, 0, 0], ["Mg", "6c", 0, 0, 0.2009], ["In", "6c", 0, 0, 0.3992]], "relaxed_in": "r²SCAN", "starting_structure": "a calculated one from the Alexandria database"}, "values": {"sites": {"Mg1": {"Vzz_1e21_V_per_m2": -0.23, "asymmetry": 0.0, "isotope": "25Mg", "quadrupole_coupling_size_MHz": 1.12, "highest_NQR_line_MHz": 0.337}, "Mg2": {"Vzz_1e21_V_per_m2": -0.38, "asymmetry": 0.0, "isotope": "25Mg", "quadrupole_coupling_size_MHz": 1.82, "highest_NQR_line_MHz": 0.545}, "In": {"Vzz_1e21_V_per_m2": -12.7, "asymmetry": 0.0, "Vzz_axis": "along c", "isotope": "115In", "quadrupole_coupling_size_MHz": 236, "highest_NQR_line_MHz": 39.4}}}, "ground_state": {"method": "r²SCAN", "program": "dft", "energy_above_hull_meV_per_atom": 53, "magnetic_order": "none"}, "notes_on_the_results": {"notes": ["By Löwdin's projections, In's p orbital along the axis of Vzz holds 1.26 electrons, and the two across it 0.71 each on average. These counts move charge from anions to cations, so they compare only between sites with like neighbours, and to about 0.03 electron. In our tests such counts followed large changes of a gradient, but not always those of about 10%.", "At Mg1 and Mg2, a coarser mesh of k-points may change the gradient by up to a quarter, or by 0.04 × 10²¹ V/m² where it is small."]}, "run_times": {"this_property": ["r²SCAN single point with electric field gradients (5 atoms, 4,563 k-points): 9 s on 16 vCPUs (AMD EPYC).", "r²SCAN single point with electric field gradients (5 atoms, 1,600 k-points): 12 s on 4 vCPUs (AMD EPYC).", "r²SCAN single point (5 atoms, 1,024 k-points): 11 s on 4 vCPUs (AMD EPYC).", "Together these used 3.9 vCPU-minutes."]}}